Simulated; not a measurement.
{"formula": "YNiC2", "space_group": "Amm2", "property": "cell", "units": {"volume": "Å³ per atom", "a": "Å", "b": "Å", "c": "Å"}, "notes": ["A calculated cell leaves out zero-point and thermal expansion, unless its method names them.", "The starting structure is a calculated one from the Materials Project, with 4 atoms in the primitive cell.", "A method without structure_from relaxed the crystal itself. Its time sums all of its runs on this crystal, with any search of magnetic orders. A method with structure_from starts from that ground state, whose runs its time leaves out, and so does one with relaxed_again_from, which then relaxes the crystal by its own method. Runs on elements and free atoms, which many crystals share, are mostly left out too. Machines differ, so like runs' times can differ severalfold. K-points are counted before symmetry."], "calculated": {"the local density approximation": [{"method": "LDA", "program": "our DFT code", "values": {"volume": 11.52, "a": 3.528, "b": 4.446, "c": 5.874}, "vCPU_hours": 0.15, "longest_run": "Our DFT code, LDA relaxation (4 atoms, 900 k-points, 6 steps): 30 s on 4 vCPUs (Intel Xeon)"}], "GGAs": [{"method": "BLYP", "program": "our DFT code", "values": {"volume": 12.78, "a": 3.682, "b": 4.55, "c": 6.1}, "vCPU_hours": 0.18, "longest_run": "Our DFT code, BLYP relaxation (4 atoms, 800 k-points, 6 steps): 32 s on 4 vCPUs (Intel Xeon)"}, {"method": "PBE", "program": "our DFT code", "values": {"volume": 12.24, "a": 3.612, "b": 4.516, "c": 6.003}, "vCPU_hours": 0.16, "longest_run": "Our DFT code, PBE single point with band energies (4 atoms, 972 k-points, bands at 662 k-points): 34 s on 4 vCPUs (Intel Xeon)"}, {"method": "PBEsol", "program": "our DFT code", "values": {"volume": 11.81, "a": 3.56, "b": 4.48, "c": 5.927}, "vCPU_hours": 0.22, "longest_run": "Our DFT code, PBEsol relaxation (4 atoms, 800 k-points, 6 steps): 31 s on 4 vCPUs (Intel Xeon)"}, {"method": "revPBE", "program": "our DFT code", "values": {"volume": 12.45, "a": 3.637, "b": 4.537, "c": 6.037}, "vCPU_hours": 0.15, "longest_run": "Our DFT code, revPBE relaxation (4 atoms, 800 k-points, 6 steps): 32 s on 4 vCPUs (Intel Xeon)"}, {"method": "RPBE", "program": "our DFT code", "values": {"volume": 12.53, "a": 3.647, "b": 4.544, "c": 6.05}, "vCPU_hours": 0.13, "longest_run": "Our DFT code, RPBE single point with band energies (4 atoms, 972 k-points, bands at 662 k-points): 37 s on 4 vCPUs (Intel Xeon)"}], "GGAs with dispersion forces": [{"method": "BEEF-vdW", "program": "VASP 6.6.1", "values": {"volume": 12.34, "a": 3.602, "b": 4.527, "c": 6.053}}, {"method": "optB86b-vdW", "program": "VASP 6.6.1", "values": {"volume": 12.04, "a": 3.572, "b": 4.5, "c": 5.991}}, {"method": "PBE+D3", "program": "our DFT code", "values": {"volume": 11.91, "a": 3.556, "b": 4.492, "c": 5.967}, "vCPU_hours": 0.15, "longest_run": "Our DFT code, PBE+D3 relaxation (4 atoms, 4,500 k-points, 5 steps): 19 s on 16 vCPUs (Intel Xeon)"}, {"method": "rev-vdW-DF2", "program": "VASP 6.6.1", "values": {"volume": 12.05, "a": 3.576, "b": 4.501, "c": 5.991}}, {"method": "revPBE+D3", "program": "our DFT code", "values": {"volume": 11.81, "a": 3.528, "b": 4.49, "c": 5.967}, "vCPU_hours": 0.17, "longest_run": "Our DFT code, revPBE+D3 single point with band energies (4 atoms, 972 k-points, bands at 674 k-points): 33 s on 4 vCPUs (Intel Xeon)"}, {"method": "rVV10", "program": "VASP 6.6.1", "values": {"volume": 12.47, "a": 3.628, "b": 4.532, "c": 6.068}}, {"method": "vdW-DF-cx", "program": "VASP 6.6.1", "values": {"volume": 11.91, "a": 3.557, "b": 4.491, "c": 5.963}}, {"method": "vdW-DF2", "program": "VASP 6.6.1", "values": {"volume": 13.06, "a": 3.692, "b": 4.575, "c": 6.188}}, {"method": "vdW-DF3-opt2", "program": "VASP 6.6.1", "values": {"volume": 12.01, "a": 3.57, "b": 4.497, "c": 5.984}}], "meta-GGAs": [{"method": "LAK", "program": "VASP 6.6.1", "values": {"volume": 12.49, "a": 3.646, "b": 4.518, "c": 6.067}}, {"method": "MS2", "program": "VASP 6.6.1", "values": {"volume": 12.04, "a": 3.598, "b": 4.447, "c": 6.019}}, {"method": "revTPSS", "program": "VASP 6.6.1", "values": {"volume": 11.98, "a": 3.565, "b": 4.492, "c": 5.988}}, {"method": "r²SCAN", "program": "our DFT code", "values": {"volume": 12.11, "a": 3.613, "b": 4.484, "c": 5.979}, "vCPU_hours": 0.17, "longest_run": "Our DFT code, r²SCAN relaxation (4 atoms, 4,050 k-points, 4 steps): 23 s on 16 vCPUs (AMD EPYC)"}, {"method": "r²SCAN", "program": "VASP 6.6.1", "values": {"volume": 12.11, "a": 3.613, "b": 4.484, "c": 5.981}}, {"method": "r²SCAN+D3", "program": "our DFT code", "values": {"volume": 11.96, "a": 3.587, "b": 4.473, "c": 5.962}, "vCPU_hours": 0.2, "longest_run": "Our DFT code, r²SCAN+D3 relaxation (4 atoms, 800 k-points, 5 steps): 30 s on 4 vCPUs (Intel Xeon)"}, {"method": "r²SCAN+D4", "program": "our DFT code", "values": {"volume": 12.01, "a": 3.595, "b": 4.477, "c": 5.968}, "vCPU_hours": 0.13, "longest_run": "Our DFT code, r²SCAN+D4 relaxation (4 atoms, 800 k-points, 6 steps): 14 s on 4 vCPUs (Intel Xeon)"}, {"method": "r²SCAN+rVV10", "program": "our DFT code", "values": {"volume": 12.01, "a": 3.594, "b": 4.477, "c": 5.969}, "vCPU_hours": 0.22, "longest_run": "Our DFT code, r²SCAN+rVV10 relaxation (4 atoms, 800 k-points, 6 steps): 34 s on 4 vCPUs (Intel Xeon)"}], "hybrid functionals": [{"method": "B3LYP", "program": "our DFT code", "values": {"volume": 12.45, "a": 3.646, "b": 4.504, "c": 6.065}, "vCPU_hours": 4.1, "longest_run": "Our DFT code, B3LYP relaxation (4 atoms, 9×9×9 k-mesh, 6 steps): 5.9 min on 16 vCPUs (AMD EPYC)"}, {"method": "HSE06", "program": "our DFT code", "values": {"volume": 12.0, "a": 3.585, "b": 4.469, "c": 5.994}, "vCPU_hours": 3.1, "longest_run": "Our DFT code, HSE06 relaxation (4 atoms, 9×9×9 k-mesh, 7 steps): 4.9 min on 16 vCPUs (AMD EPYC)"}, {"method": "HSE06+D3", "program": "our DFT code", "values": {"volume": 11.6, "a": 3.516, "b": 4.441, "c": 5.945}, "vCPU_hours": 2.1, "longest_run": "Our DFT code, HSE06+D3 relaxation (4 atoms, 9×9×9 k-mesh, 7 steps): 3.7 min on 16 vCPUs (AMD EPYC)"}, {"method": "HSEsol", "program": "our DFT code", "values": {"volume": 11.73, "a": 3.552, "b": 4.445, "c": 5.942}, "vCPU_hours": 2.6, "longest_run": "Our DFT code, HSEsol relaxation (4 atoms, 9×9×9 k-mesh, 7 steps): 4.7 min on 16 vCPUs (AMD EPYC)"}, {"method": "PBE0", "program": "our DFT code", "values": {"volume": 12.01, "a": 3.586, "b": 4.468, "c": 5.994}, "vCPU_hours": 4.0, "longest_run": "Our DFT code, PBE0 relaxation (4 atoms, 9×9×9 k-mesh, 7 steps): 4.3 min on 16 vCPUs (AMD EPYC)"}, {"method": "r²SCAN0", "program": "our DFT code", "values": {"volume": 11.96, "a": 3.591, "b": 4.448, "c": 5.989}, "vCPU_hours": 5.2, "longest_run": "Our DFT code, r²SCAN0 relaxation (4 atoms, 9×9×9 k-mesh, 7 steps): 8.6 min on 16 vCPUs (Intel Xeon)"}, {"method": "r²SCANh", "program": "our DFT code", "values": {"volume": 12.05, "a": 3.607, "b": 4.469, "c": 5.978}, "vCPU_hours": 4.3, "longest_run": "Our DFT code, r²SCANh single point (4 atoms, 9×9×9 k-mesh, spin-polarised): 6.3 min on 16 vCPUs (Intel Xeon)"}]}, "without_a_value": [{"methods": ["AM05 in VASP"], "why": "Our set-up doesn't run it."}, {"methods": ["optB88-vdW in VASP"], "why": "Our set-up doesn't run it."}, {"methods": ["PBE+U in our DFT code"], "why": "Our set-up doesn't run it: PBE+U's Hubbard U and elements' energies were fitted to oxides, and don't hold in an alloy."}, {"methods": ["SCAN in VASP"], "why": "Our set-up doesn't run it."}, {"methods": ["OFR2 in VASP"], "why": "Our set-up doesn't run it."}]}